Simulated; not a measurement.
{"formula": "Cu2ZnGeTe3S", "space_group": "Cm", "property": "point defect", "of": {"defect": "Sb on Ge's site"}, "method": {"name": "HSE06 supercell at one k-point, with the atoms held where r²SCAN+rVV10 left them after a search in PBEsol, and corrected for its size", "program": "VASP 6.6.1, with our DFT code for the band gap and the permittivities, and pydefect 0.10.1 for the correction", "known_error": "Twenty donors' levels were 0.13 eV from measured ones on average, but the eight deeper than 0.1 eV were 0.3 off and the worst 1.2; those tests had no host whose gap r²SCAN closes."}, "notes": ["Charges from +1 to −1 were calculated, in a supercell of 48 atoms whose images lie 10.9 Å apart. There, at one mean-value k-point, away from Γ, VASP relaxed eleven defect structures with PBEsol, and then, with r²SCAN+rVV10, the best at each charge that the defect held. A relaxation stops, often at its first step in the second functional, once it is predicted to gain under 4 meV more in the first or 8 meV in the second, and that gain is counted. One that runs out of steps may have up to 50 meV left. The size correction (after Kumagai and Oba) uses a static permittivity of 10.8 to 11.8 by axis, from our DFT code's perturbation theory with r²SCAN. That functional gives this crystal next to no gap, so the permittivity is a rough one, from a coarse k-mesh that avoids the points of high symmetry, and with the response to a field in HSE06.", "Only the nearest neighbours are listed, so longer bonds may be left out.", "The remaining notes are on the crystal's structure and ground state.", "r²SCAN+rVV10 puts Cu's and Ag's filled d levels too high, so such a compound's gap is typically 0.6 to 1.1 eV too narrow, and can close."], "caution": "Some of these results are doubtful; see the notes after them.", "structure": {"cell": {"a": 8.185, "b": 8.263, "c": 7.051, "beta": 124.96}, "sites": [["Cu", "4b", 0, 0.2235, 0], ["Zn", "2a", 0.4655, 0, 0.4591], ["Ge", "2a", 0.0059, 0, 0.4673], ["Te", "2a", 0.613, 0, 0.2034], ["Te", "4b", 0.1221, 0.2503, 0.7407], ["S", "2a", 0.112, 0, 0.2246]], "relaxed_in": "r²SCAN+rVV10", "starting_structure": "a calculated one from the Open Quantum Materials Database"}, "values": {"host_band_gap_eV": 0.49, "stable_charges": [1, 0], "transition_levels": [{"charges": "+1/0", "above_valence_band_eV": 0.27, "below_conduction_band_eV": 0.22}]}, "ground_state": {"method": "r²SCAN+rVV10", "program": "our DFT code", "energy_above_hull_meV_per_atom": 61, "magnetic_order": "none"}, "notes_on_the_results": {"notes": ["VASP then ran HSE06 on three of the defect's structures and on the perfect cell, with the atoms held. Those are the states that were stable in r²SCAN or might become so, and the hybrid hasn't tested any other charge. The valence-band top is the perfect cell's highest level, moved by r²SCAN's step from its k-point to the true top, and the gap of 0.5 eV is HSE06's by our DFT code. Spin–orbit coupling is left out, and may narrow that gap by up to a few tenths of an eV.", "As the Fermi level rises through the gap, the defect's charge goes from +1 to 0. (+1/0) lies 0.27 eV above the valence-band top and 0.22 eV below the conduction-band bottom. No negative state was found to be stable in the gap (though the crossing (0/−1) lies only 0.10 eV inside the conduction band).", "Counting from the valence-band top, the study from r²SCAN+rVV10's energies, in the same gap, has (+1/0) at 0.27 eV. Not all of that study's levels are settled.", "At a charge of +1, it has 1 S at 2.53 Å and 3 Te at 2.79 to 2.82 Å, where Ge had 1 S at 2.32 Å and 3 Te at 2.61 to 2.64 Å. At a charge of 0, with one unpaired electron and 51% of the atoms' spin on one S and two Te, it has 1 S at 2.62 Å and 3 Te at 2.82 to 2.87 Å, where Ge had 1 S at 2.32 Å and 3 Te at 2.61 to 2.64 Å.", "Not every starting structure settled in the search for a distortion that traps an electron at a charge of +1, so a lower state at a charge of 0 may have been missed.", "In r²SCAN+rVV10 the crystal's bands meet or nearly do, so its step to the valence-band top is rough."]}, "run_times": {"this_property": ["Our DFT code, r²SCAN single point, 2 runs (8 atoms): 25 s (60 k-points) and 35 s (200 k-points) on 4 vCPUs (Intel Xeon).", "Our DFT code, r²SCAN single point with band energies, 4 runs (8 atoms): from 14 s (100 k-points, bands at 4 k-points) to 1.8 min (128 k-points, bands at 1,053 k-points) on 4 vCPUs (Intel Xeon), summing to 3.5 min.", "Our DFT code, HSE06 single point with band energies, 2 runs (8 atoms, 75 k-points): 76 s (bands at 5 k-points) and 1.9 min (bands at 3 k-points) on 16 vCPUs (AMD EPYC).", "Our DFT code, HSE06 single point (8 atoms, 75 k-points): 72 s on 16 vCPUs (AMD EPYC).", "Our DFT code, r²SCAN DFPT permittivity and Born charges with their ground state, stopped by an error (8 atoms, 45 k-points): 2.5 min on 16 vCPUs (AMD EPYC).", "Our DFT code, HSE06 DFPT permittivity and Born charges with their ground state (8 atoms, 45 k-points): 14 min on 16 vCPUs (AMD EPYC).", "Our DFT code, r²SCAN DFPT Γ-point phonons with their ground state (8 atoms, 45 k-points): 30 min on 4 vCPUs (AMD EPYC 9R45).", "pydefect, finite-size charge corrections, 12 runs: 2 s each on 4 vCPUs, summing to 24 s.", "Its runs, timed or not, include those on the perfect crystal, and the semilocal search for the defect's structures."]}}